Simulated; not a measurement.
{"material": "amorphous Sn₅₅Ge₂₈Zn₁₇ oxide", "family": "amorphous oxide semiconductors", "design": {"base": "Sn", "second": "Zn", "second_percent": 17, "third": "Ge", "third_percent": 28, "fourth": null, "fourth_percent": 0}, "nominal_atomic_percent": {"Ge": 9.89, "O": 64.66, "Sn": 19.43, "Zn": 6.01}, "method": "One cell of this glass, which learned potentials quenched from the melt and DFT then relaxed. One cell's values scatter about the glass's. Springs kept the hot anions from pairing. So fast a quench leaves more disorder than a real glass has, and the composition may really crystallise or unmix. VASP then calculated the cells in r²SCAN+rVV10 at one k-point, without spin. A cell counts as relaxed if no force is over 0.15 eV/Å. A learned potential proposes how the ions follow a strain or a field, and directions in which it slides are pinned. That can leave one cell's modulus a fifth too high. The moduli are Voigt's averages, an upper bound. Neighbours are counted within 1.32 times the cation's usual distance to its three nearest anions, and their means are over the cations. The mean bond length averages each kind of bond's median. The formation energy is from the elements' crystals and molecules, whose runs had their own cutoff and k-meshes, with no correction. The electrons' responses are plain r²SCAN's. ε∞ is from our DFT code, by perturbation theory on a 3×3×3 mesh, with the cells as VASP had relaxed them. The ions' part of κ is VASP's, with Born charges from a finite field at one k-point. The spectrum is VASP's, of independent electrons on a 3×3×3 mesh, with the empty bands raised by HSE06's shift. Tauc's line is fitted where α is 30,000 to 200,000 per cm, and no gap is given where it ends well below the cells' lowest transitions. The index is at 633 nm, from our DFT code's ε∞, with that spectrum's dispersion.", "check_against_measurements": {"summary": "Against measurements on dense films and bulk glasses of oxides and oxynitrides, this method's mean error, and its root-mean-square error in a change, were: density 1% low and 5% (45 cases); Young's modulus 18% low and 21% (29 cases); index 1% high and 3% (34 cases); dielectric constant κ 3% low and 37% (76 cases); Tauc gap 13% low and 23% (31 cases, and 1 with no value). Over amorphous materials of all sorts, they were 1% high and 2% for 50 bond lengths, and 1% high and 13% for 53 coordination numbers. No formation energy or thermal conductivity was compared. Those cases had ε∞ from VASP's finite field at one k-point, so the index and κ with our DFT code's ε∞ haven't been compared with measurements.", "properties": {"density": {"bar": "met", "least_change_taken_as_resolved": "12%"}, "Young's modulus": {"bar": "missed, with an error in a change of 21% (23% among films), against a bar of 11% and 64% for predicting no change", "least_change_taken_as_resolved": "26%"}, "refractive index": {"bar": "missed, with an error in a change of 4.1% among films, against a bar of 3.5% and 19% for predicting no change", "least_change_taken_as_resolved": "7%"}, "dielectric constant κ": {"bar": "missed, with an error in a change of 37% (45% among films), against a bar of 15% and 90% for predicting no change", "least_change_taken_as_resolved": "57%"}, "mean bond length": {"bar": "missed, with an error in a change of 2.7% among films, against a bar of 2% and 22% for predicting no change", "least_change_taken_as_resolved": "4%"}, "mean coordination number": {"bar": "missed, with an error in a change of 13% (15% among films), against a bar of 10% and 69% for predicting no change", "least_change_taken_as_resolved": "17%"}}}, "atoms_in_the_cell": {"Ge": 10, "O": 64, "Sn": 19, "Zn": 6}, "density_g_per_cm3": 5.387, "youngs_modulus_gpa": 91.812, "mean_coordination": 5.286, "mean_bond_length_angstrom": 1.997, "formation_energy_ev_per_atom": -1.689, "static_dielectric_constant": 13.5, "refractive_index": 1.945, "bulk_modulus_gpa": 83.354, "shear_modulus_gpa": 34.872, "electronic_dielectric_constant": 3.638, "hse06_gap_between_levels_at_gamma_ev": 2.815, "failures": [], "structure_from_the_learned_potential": {"cubic_cell_side_angstrom": 11.087, "positions_angstrom": {"Ge": [[1.289, 1.971, 5.151], [0.753, 8.48, 8.398], [8.157, 6.993, 0.568], [10.2, 8.951, 3.905], [0.134, 8.145, 1.333], [2.87, 8.232, 6.155], [8.71, 8.305, 8.978], [9.255, 1.903, 10.525], [7.62, 1.816, 8.073], [6.208, 8.888, 4.363]], "O": [[2.148, 0.306, 9.468], [5.543, 10.036, 5.48], [2.204, 8.246, 9.275], [6.802, 5.564, 4.587], [0.624, 8.691, 2.978], [1.836, 6.204, 4.365], [10.251, 2.709, 0.711], [4.727, 2.559, 9.926], [10.428, 7.849, 9.21], [1.259, 2.043, 7.092], [8.32, 5.458, 10.794], [9.39, 0.167, 11.057], [3.787, 6.795, 6.301], [3.804, 0.554, 3.298], [5.806, 1.569, 1.964], [8.246, 8.509, 10.765], [1.419, 4.858, 6.804], [7.076, 0.662, 9.225], [9.364, 9.155, 2.321], [0.711, 4.524, 1.695], [0.842, 1.338, 3.343], [2.791, 8.918, 4.537], [9.955, 6.858, 1.143], [9.843, 4.949, 4.886], [7.777, 4.66, 6.742], [1.141, 7.802, 6.727], [5.928, 4.005, 2.228], [10.059, 10.326, 4.934], [5.116, 2.142, 4.803], [3.912, 1.073, 7.204], [10.602, 2.144, 5.122], [0.35, 10.158, 7.842], [6.317, 2.507, 7.2], [8.797, 1.394, 6.85], [10.63, 1.662, 9.37], [8.469, 9.606, 7.937], [10.125, 3.9, 7.46], [7.703, 2.246, 0.393], [7.65, 2.934, 4.532], [3.257, 9.659, 7.046], [0.536, 9.378, 0.2], [3.879, 6.203, 2.029], [6.477, 10.531, 0.503], [2.133, 3.416, 9.723], [8.349, 3.046, 9.201], [9.732, 6.512, 7.016], [4.211, 0.411, 0.214], [1.661, 7.176, 1.255], [10.593, 4.746, 9.802], [6.537, 9.892, 2.918], [4.463, 4.218, 6.807], [8.575, 0.978, 2.672], [4.499, 4.604, 4.171], [2.068, 0.38, 5.423], [7.672, 8.232, 5.012], [7.788, 6.841, 8.644], [10.073, 7.382, 4.604], [3.555, 9.103, 1.573], [1.433, 1.115, 0.634], [8.803, 4.363, 2.265], [5.063, 7.683, 3.75], [2.382, 3.209, 4.562], [3.011, 3.12, 1.558], [6.973, 7.037, 1.796]], "Sn": [[5.693, 5.906, 2.908], [6.028, 1.297, 10.811], [4.87, 10.611, 1.917], [4.369, 2.715, 3.026], [0.966, 2.55, 1.843], [6.071, 3.837, 5.622], [3.065, 5.011, 5.606], [8.926, 5.169, 8.59], [0.243, 6.118, 5.746], [9.179, 3.274, 5.82], [8.382, 6.402, 5.477], [2.104, 0.167, 7.521], [2.84, 7.719, 2.977], [2.932, 1.795, 10.582], [4.188, 0.356, 5.332], [10.01, 4.745, 0.731], [0.57, 3.318, 8.546], [8.194, 10.49, 1.446], [7.601, 2.803, 2.414]], "Zn": [[2.452, 5.203, 1.336], [0.318, 0.052, 10.441], [9.655, 10.629, 6.902], [4.511, 2.721, 8.002], [2.511, 8.838, 11.025], [10.071, 0.824, 3.8]]}}, "structure_relaxed_by_dft": {"cubic_cell_side_angstrom": 11.068, "positions_angstrom": {"Ge": [[1.284, 1.951, 5.131], [0.748, 8.454, 8.399], [8.138, 6.981, 0.577], [10.227, 8.943, 3.907], [0.124, 8.146, 1.325], [2.873, 8.21, 6.163], [8.685, 8.306, 8.974], [9.243, 1.904, 10.495], [7.605, 1.802, 8.054], [6.201, 8.874, 4.364]], "O": [[2.16, 0.304, 9.451], [5.539, 10.034, 5.475], [2.198, 8.203, 9.272], [6.792, 5.552, 4.572], [0.666, 8.685, 2.972], [1.825, 6.186, 4.376], [10.225, 2.707, 0.715], [4.719, 2.565, 9.922], [10.398, 7.817, 9.209], [1.234, 2.028, 7.063], [8.29, 5.443, 10.783], [9.372, 0.161, 11.008], [3.787, 6.768, 6.312], [3.792, 0.55, 3.291], [5.792, 1.568, 1.959], [8.24, 8.518, 10.779], [1.408, 4.833, 6.81], [7.033, 0.656, 9.202], [9.397, 9.144, 2.308], [0.707, 4.515, 1.692], [0.857, 1.31, 3.327], [2.799, 8.899, 4.542], [9.933, 6.842, 1.151], [9.821, 4.939, 4.875], [7.749, 4.663, 6.739], [1.129, 7.78, 6.721], [5.914, 4.002, 2.217], [10.072, 10.318, 4.937], [5.113, 2.139, 4.785], [3.904, 1.083, 7.187], [10.581, 2.168, 5.069], [0.349, 10.14, 7.85], [6.305, 2.485, 7.168], [8.797, 1.386, 6.838], [10.623, 1.681, 9.339], [8.456, 9.622, 7.941], [10.1, 3.913, 7.439], [7.684, 2.247, 0.381], [7.631, 2.917, 4.518], [3.252, 9.634, 7.062], [0.54, 9.376, 0.191], [3.861, 6.19, 2.033], [6.458, 10.506, 0.489], [2.136, 3.413, 9.694], [8.328, 3.048, 9.176], [9.705, 6.523, 7.007], [4.191, 0.407, 0.223], [1.648, 7.162, 1.243], [10.579, 4.754, 9.784], [6.536, 9.865, 2.909], [4.465, 4.216, 6.804], [8.555, 0.958, 2.639], [4.486, 4.6, 4.164], [2.063, 0.356, 5.41], [7.666, 8.225, 5.029], [7.759, 6.839, 8.652], [10.069, 7.364, 4.577], [3.555, 9.082, 1.58], [1.408, 1.115, 0.617], [8.794, 4.349, 2.272], [5.055, 7.667, 3.758], [2.39, 3.192, 4.554], [3.003, 3.105, 1.541], [6.964, 7.025, 1.817]], "Sn": [[5.671, 5.898, 2.905], [6.01, 1.295, 10.799], [4.866, 10.587, 1.92], [4.349, 2.715, 3.018], [0.954, 2.54, 1.838], [6.061, 3.825, 5.611], [3.059, 4.992, 5.607], [8.899, 5.168, 8.578], [0.236, 6.103, 5.747], [9.155, 3.263, 5.809], [8.369, 6.392, 5.457], [2.104, 0.168, 7.508], [2.817, 7.709, 2.974], [2.921, 1.797, 10.574], [4.183, 0.365, 5.32], [9.992, 4.742, 0.731], [0.576, 3.334, 8.509], [8.191, 10.442, 1.406], [7.584, 2.793, 2.403]], "Zn": [[2.438, 5.204, 1.317], [0.31, 0.045, 10.383], [9.658, 10.616, 6.89], [4.512, 2.724, 8.005], [2.523, 8.829, 11.006], [10.046, 0.823, 3.771]]}}, "run_times": ["r²SCAN response to a field in our DFT code, 4 runs (99 to 102 atoms): 29 to 37 s each on one H100."]}